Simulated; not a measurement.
{"formula": "YbAsO4", "space_group": "I4_1/amd", "property": "orbital make-up of the electronic states", "method": {"name": "r²SCAN, with Löwdin's projections of the states", "program": "our DFT code", "known_error": "In our tests on 61 crystals, our DFT code and VASP agreed within 0.05 eV on a centre and 1 point on a share nine times in ten, but another choice of orbitals often changes a share by 10 to 60% of itself, and typically moves a centre by 0.1 eV, or by 0.3 for an early metal's d and 0.7 for a metal's p."}, "notes": ["Our DFT code projects the states on free atoms' orbitals, made orthogonal by Löwdin's method, and our own script averages over energy, so counts and shares are approximate.", "A shell's centre is the mean energy of the middle 80% of its filled states, over all its element's atoms, and its marks are the means around their 10% and 90% points. Its count includes its share of the bonds, so a formally empty shell has one too.", "What a shell has below the lowest energy that is counted, as in the 2s bands of N, O and F, is left out, so its count can be short.", "Energies are from the valence-band top, and states are counted down to −12 eV, or −17 for As 4s. A shell may have gaps between its marks, so its centre is a mean and needn't be a level. Weight in a distant band can pull a mark far out, and the centre too.", "The shares of the highest filled and the lowest empty state are means over any states that are degenerate with them. Those within 0.3 eV can differ, since a flatter band nearby can outweigh that state.", "The rest of the states lies in shells that aren't named, such as most elements' outer s, or in no orbital, as between the atoms. Most metals' empty p shells aren't projected on, so their neighbours' counts and shares take in part of that weight.", "The d shell of Yb is wide enough to take in part of the neighbours' states, so its weight in the filled states can be too high.", "These states are calculated without spin–orbit coupling, which would split Yb 4f.", "The remaining notes are on the crystal's structure and ground state.", "r²SCAN binds trivalent Yb too weakly, by about 0.6 eV for each Yb atom beyond its usual error, and divalent YbCl₂ by 0.4, in our tests against measurement. It also puts Yb's filled 4f levels too high, which narrows the gap of a compound of divalent Yb or closes it.", "Beside the open 4f shell of trivalent Ce, Eu or Yb, the gap in r²SCAN usually opens at the 4f levels, and was 4 to 8 times too narrow in our tests on five oxides.", "With spin–orbit coupling a gap in r²SCAN is usually too narrow, so it needn't be nearer the real one than the gap without.", "r²SCAN can choose the wrong magnetic order, or give one to a crystal that really has none."], "caution": "The crystal's structure or ground state is in some doubt; see the notes after the results.", "values": {"filled_shells": {"Yb 5d": {"electrons_per_atom": 1.1, "centre_eV": -3.17, "lower_mark_eV": -6.0, "upper_mark_eV": -1.3}, "Yb 4f": {"electrons_per_atom": 13.0, "centre_eV": -1.28, "lower_mark_eV": -2.4, "upper_mark_eV": -0.2}, "As 4s": {"electrons_per_atom": 0.5, "centre_eV": -8.31, "lower_mark_eV": -8.7, "upper_mark_eV": -7.1}, "As 4p": {"electrons_per_atom": 1.2, "centre_eV": -4.8, "lower_mark_eV": -5.4, "upper_mark_eV": -3.2}, "O 2p": {"electrons_per_atom": 4.9, "centre_eV": -2.4, "lower_mark_eV": -5.6, "upper_mark_eV": -0.7}}, "shares_within_0.3_eV_of_the_valence_band_top_percent": {"Yb 4f": 80, "O 2p": 18, "the rest": 1}, "shares_within_0.3_eV_of_the_conduction_band_bottom_percent": {"Yb 4f": 95, "O 2p": 4, "the rest": 1}, "shares_of_the_highest_filled_state_percent": {"Yb 4f": 64, "O 2p": 34, "the rest": 1}, "shares_of_the_lowest_empty_state_percent": {"Yb 4f": 97, "O 2p": 2, "the rest": 1}}, "structure": {"origin_choice": 2, "cell": {"a": 6.985, "c": 6.245}, "sites": [["Yb", "4a", 0, 0.75, 0.125], ["As", "4b", 0, 0.25, 0.375], ["O", "16h", 0, 0.0676, 0.198]], "relaxed_in": "r²SCAN", "starting_structure": "a measured one from the Crystallography Open Database"}, "ground_state": {"method": "r²SCAN", "program": "our DFT code", "energy_above_hull_meV_per_atom": 0, "magnetic_order": "antiferromagnetic", "kind_of_order_is_decided_in_this_method": false}, "notes_on_the_results": {"notes": ["The remaining notes are on the crystal's structure and ground state.", "The magnetic order is undecided, since the states that were compared may fill their orbitals differently."]}, "run_times": {"this_property": ["Our DFT code, r²SCAN single point with density of states (24 atoms, 108 k-points, 726-point k-mesh for the density of states, spin-polarised): 4.0 min on 16 vCPUs (AMD EPYC)."]}}